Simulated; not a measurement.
{"formula": "Sr2RhPdN", "space_group": "P4/mmm", "property": "optical response and colour of a metal", "method": {"name": "r²SCAN", "program": "dft", "known_error": "In our tests on 21 metals, its reflectance near 633 nm missed the measured one by 4 percentage points in the median, but by 19 to 28 in copper, TiN and AuAl₂, and in an earlier test by 38 in VN."}, "notes": ["The spectrum is that of independent particles, without local fields or spin–orbit coupling. The free electrons' damping isn't calculated, but taken as 0.1 eV. The transitions between bands are smeared by 0.1 eV, and their lifetimes, which would smooth peaks and dips, are left out.", "A reflectance is a flat surface's at normal incidence, and the colour is that of its mirror reflection in daylight. They and ε are means over polarisations. The film is free-standing and has that mean ε, and the sunlight is AM1.5G. The sphere is far smaller than the wavelength, and a value for a range is a mean over photon energy.", "The lowest plasmon is taken as the first energy at which ε₁ rises through zero with an ε₂ under 2, or under 5 if that zero is sharp. The strongest peak of energy loss can lie far higher."], "caution": "Some of these results are doubtful; see the notes after them.", "values": {"unscreened_plasma_energy_of_free_electrons_eV": 4.07, "least_unscreened_plasma_energy_over_polarisations_eV": 1.42, "polarisation_of_plasmon_and_onset": "along c", "lowest_plasmon_eV": 4.69, "interband_onset_eV": null, "width_of_clear_window_above_plasmon_eV": 0.0, "reflectance_percent": {"450 nm": 49, "550 nm": 55, "633 nm": 53, "650 nm": 53}, "permittivity_at_633_nm": {"ε1": 0.8, "ε2": 12}, "interband_ε2": {"0.5 eV": 26, "0.75 eV": 25, "1 eV": 22, "1.25 eV": 15, "1.5 eV": 12, "2 eV": 13, "3 eV": 7.4, "5 eV": 3.2}, "colour_CIELAB": {"L*": 78, "a*": -3, "b*": 4, "C*": 5}, "sunlight_absorbed_by_an_opaque_piece_percent": 45, "daylight_through_a_10_nm_film_percent": 34, "width_of_hyperbolic_range_eV": 0.0, "absorption_of_a_small_sphere_in_water_um2_per_um3": {"400 to 700 nm": 26, "700 to 1350 nm": 5.7}, "mean_interband_ε2_from_800_to_2500_nm": 20}, "structure": {"cell": {"a": 5.369, "c": 3.745}, "sites": [["Sr", "2e", 0, 0.5, 0.5], ["Rh", "1a", 0, 0, 0], ["Pd", "1c", 0.5, 0.5, 0], ["N", "1b", 0, 0, 0.5]], "relaxed_in": "r²SCAN", "starting_structure": "a calculated one from the Alexandria database"}, "ground_state": {"method": "r²SCAN", "program": "dft", "energy_above_hull_meV_per_atom": 37, "magnetic_order": "none"}, "notes_on_the_results": {"notes": ["The free electrons' plasma energy is 4.07 eV (1.4 across c and 6.8 along c). The plasmon is given for light polarised along c, where the crystal conducts best. With the transitions between bands, the lowest plasmon lies at 4.69 eV, where that polarisation's ε₁ rises through zero and ε₂, with the free electrons' part, is 2.7. With such a loss a zero counts only if its width is under a fifth of its energy, and this one's width is 0.72 eV. By axis, the lowest plasmons are: none under 8 eV (a zero at 0.20 eV is too damped) across c and 4.69 eV along c.", "Up to 8 eV, the mean ε₂ of the transitions between bands has local peaks of 28 at 0.6 eV and 3.9 at 6.7 eV. For light polarised along c, the ε₂ of the transitions between bands is already over 1 at 0.3 eV, the lowest energy that is looked at, so no onset is given. It is over 1 at the plasmon, so no clear window, in which it would stay under 1, opens there.", "At 633 nm, by axis, ε is 6.3 + 15i across c and −10 + 8.1i along c. Depending on the polarisation, it reflects 44% across c and 71% along c, a contrast of 27 points.", "Between 0.5 and 5 eV, a small sphere of it in water absorbs with its most prominent peak at 4.32 eV, where its cross-section for each volume is 80 μm² per μm³ and ε is −0.99 + 3.8i for the polarisation that absorbs most. The sphere's plasmon needs ε₁ near −3.5 and a small ε₂.", "From 0.3 eV, the lowest energy that is looked at, to 2.24 eV, ε₁ is negative for one polarisation and positive for another, and that is the widest of several such stretches. But to count as hyperbolic it has to be larger in size than ε₂ in both, and no such range is 0.05 eV wide. Within that stretch it comes nearest at 0.36 eV, where ε is 22 + 26i across c and −290 + 105i along c.", "Its free electrons move almost only along one direction. Such a metal often opens a gap by a Peierls distortion, which needs a larger cell or less symmetry than the relaxation allows."]}, "run_times": {"this_property": ["r²SCAN single point with independent-particle optics (5 atoms, 512 k-points, 83 bands, k·p interpolation between the k-points): 67 s on 4 vCPUs (AMD EPYC)."]}}